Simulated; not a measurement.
{"formula": "BaSr2As4", "space_group": "Fdd2", "property": "Seebeck coefficient against doping and temperature", "of": {"carriers": "electrons"}, "method": {"name": "Boltzmann equation at a constant relaxation time, on HSE06's bands with spin–orbit coupling, as our own script fitted them to its levels and r²SCAN's", "program": "The DFT code and BoltzTraP2 26.3.1", "known_error": "In our tests on 16 doped crystals with gaps under 1 eV in r²SCAN, it missed 66 measured coefficients by 20 μV/K in the median, and nine in ten by under 70. Our checks add no k-points between the lines that a note describes, so a value can occasionally be off by several times what they show, above all where many bands cross near an edge, as in a supercell."}, "notes": ["Each mass is that of one parabolic band with as many electrons and the same conductivity or Seebeck coefficient. Those are of the electrons alone, and count the undoped crystal's own among them.", "The values without an axis are for grains of all orientations side by side.", "While one sign of carrier conducts, the coefficient depends on how the relaxation time changes with energy, and not on its length. The second set of values has scattering in proportion to the density of states, which in doped crystals missed measurements by more, nearly always falling short, and sometimes had the wrong sign.", "Doping only moves the Fermi level in the static crystal's bands, which is crude at 10²¹ per cm³. Phonon drag and polarons are left out, and whether the crystal can be so doped or so heated isn't calculated."], "caution": "Some of these results are doubtful; see the notes after them.", "structure": {"cell": {"a": 14.885, "b": 18.065, "c": 6.208}, "sites": [["Ba", "8a", 0, 0, 0], ["Sr", "16b", 0.0024, 0.166, 0.4804], ["As", "16b", 0.0819, 0.3278, 0.5015], ["As", "16b", 0.087, 0.4971, 1.0029]], "relaxed_in": "r²SCAN+rVV10", "starting_structure": "a calculated one, made by putting other elements into a structure from the Materials Project or the Crystallography Open Database and relaxing it with the learned potential PET-OMat"}, "values": {"net_doping_per_cm3": [1e+18, 1e+19, 1e+20, 1e+21], "seebeck_coefficient_microvolt_per_K": {"300 K": [-451, -257, -96, -43], "600 K": [-552, -356, -178, -74], "900 K": [-597, -426, -240, -98]}, "seebeck_coefficient_with_scattering_by_density_of_states_microvolt_per_K": {"300 K": [-403, -211, -57, -8], "600 K": [-486, -289, -106, -10], "900 K": [-532, -342, -152, -24]}, "seebeck_coefficient_by_axis_microvolt_per_K": {"a": {"300 K": [-449, -256, -93, -28], "600 K": [-543, -346, -164, -50], "900 K": [-581, -405, -216, -70]}, "b": {"300 K": [-454, -260, -99, -59], "600 K": [-567, -371, -198, -98], "900 K": [-630, -456, -272, -124]}, "c": {"300 K": [-456, -262, -107, -62], "600 K": [-585, -390, -219, -104], "900 K": [-630, -478, -292, -131]}}, "conductivity_over_relaxation_time_1e18_per_ohm_m_s": {"300 K": [0.055, 0.54, 5.0, 34], "600 K": [0.049, 0.49, 4.6, 32], "900 K": [0.045, 0.42, 4.0, 29]}, "conductivity_over_relaxation_time_by_axis_1e18_per_ohm_m_s": {"a": {"300 K": [0.12, 1.2, 11, 55], "600 K": [0.11, 1.1, 9.7, 51], "900 K": [0.091, 0.85, 7.9, 45]}, "b": {"300 K": [0.019, 0.19, 1.8, 18], "600 K": [0.018, 0.18, 1.8, 17], "900 K": [0.019, 0.17, 1.7, 16]}, "c": {"300 K": [0.022, 0.22, 2.1, 29], "600 K": [0.022, 0.22, 2.3, 27], "900 K": [0.025, 0.24, 2.4, 26]}}, "undoped_seebeck_coefficient_microvolt_per_K": {"600 K": -533, "900 K": -396}, "undoped_seebeck_coefficient_with_scattering_by_density_of_states_microvolt_per_K": {"600 K": -910, "900 K": -609}, "undoped_seebeck_coefficient_by_axis_microvolt_per_K": {"a": {"600 K": -642, "900 K": -438}, "b": {"600 K": -567, "900 K": -466}, "c": {"600 K": -136, "900 K": -230}}, "undoped_conductivity_over_relaxation_time_1e18_per_ohm_m_s": {"600 K": 0.0002, "900 K": 0.013}, "undoped_conductivity_over_relaxation_time_by_axis_1e18_per_ohm_m_s": {"a": {"600 K": 0.00042, "900 K": 0.024}, "b": {"600 K": 7.4e-05, "900 K": 0.005}, "c": {"600 K": 0.00012, "900 K": 0.0083}}, "undoped_carriers_of_each_sign_per_cm3": {"600 K": 3200000000000000.0, "900 K": 2.3e+17}, "fermi_level_above_the_conduction_band_bottom_eV": {"300 K": [-0.07, -0.01, 0.1, 0.33], "600 K": [-0.2, -0.08, 0.07, 0.31], "900 K": [-0.36, -0.18, 0.01, 0.29]}, "conductivity_mass_in_electron_masses": {"300 K": [0.51, 0.52, 0.56, 0.83], "600 K": [0.57, 0.58, 0.62, 0.88], "900 K": [0.67, 0.67, 0.71, 0.97]}, "seebeck_mass_in_electron_masses": {"300 K": [0.72, 0.72, 0.74, 1.4], "600 K": [0.79, 0.79, 0.85, 1.3], "900 K": [0.91, 0.92, 0.96, 1.2]}, "highest_power_factor_over_relaxation_time_1e10_W_per_m_K2_s": {"300 K": 6.8, "600 K": 19, "900 K": 31}, "doping_at_that_power_factor_per_cm3": {"300 K": 7e+20, "600 K": 6e+20, "900 K": 5e+20}, "seebeck_coefficient_at_that_power_factor_microvolt_per_K": {"300 K": -50, "600 K": -92, "900 K": -134}, "with_a_coefficient_of_at_least_100_microvolt_per_K": {"highest_power_factor_over_relaxation_time_1e10_W_per_m_K2_s": {"300 K": 4.9, "600 K": 19}, "doping_at_that_power_factor_per_cm3": {"300 K": 5e+19, "600 K": 5e+20}, "seebeck_coefficient_at_that_power_factor_microvolt_per_K": {"300 K": -137, "600 K": -101}}, "gap_of_these_bands_eV": 1.11}, "ground_state": {"method": "r²SCAN+rVV10", "program": "dft", "energy_above_hull_meV_per_atom": 12, "magnetic_order": "none"}, "notes_on_the_results": {"notes": ["The bands are r²SCAN's, corrected by a fit to HSE06's own levels at 36 k-points. Near the edges the fit misses a point that is left out of it by about 6 meV, on average.", "The bands have a gap of 1.11 eV, against a gap of 0.81 eV in r²SCAN with spin–orbit coupling.", "Within 0.3 eV of their bottom, the conduction bands have minima at Γ (one valley), at Γ (one valley, 0.19 eV higher), at the zone-boundary point k = (1, 0, 0) (one valley, shared by 2 bands, 0.24 eV higher) and at the zone-boundary point k = (0, 1, 0) (one valley, 0.29 eV higher). Here k is in the reciprocal axes of the conventional cell. Valleys with a barrier of under 15 meV between them count as one. Where two bands cross, the interpolation can make the crossing look like a valley.", "The sums count the calculated bands' states within 1.2 eV of the band edges, with BoltzTraP2's limit on the Fermi function's argument (fd._FD_XMAX) set to 60. For the second set, our script finds the mean squared velocity at each energy in bins of 0.005 meV, on up to eight randomly shifted k-meshes.", "BoltzTraP2 interpolated the bands from 986 k-points that symmetry leaves distinct, and misses further points near the edges by about 1 meV. The crystal's lattice planes lie up to 9.0 Å apart, so each k-point near a band edge was put on a line of 16 across the zone, at right angles to those planes. As a check, the sums were repeated with lines of half as many, and with a Fourier series that is smoother from one line to the next, each time with other random shifts. That changes the given tables of Seebeck coefficients and conductivities by 2% or less, with a coefficient's size taken as at least 86 μV/K and at most 500.", "The undoped crystal's own electrons and holes change the coefficient by 10 μV/K or more up to 10¹⁸ per cm³ at 900 K, and the second set's often at heavier doping and lower temperature too. Those values hang on the gap, and on giving electrons and holes the same relaxation time.", "The undoped values hang on the gap, and the coefficient above all on the assumption that electrons and holes have the same relaxation time. At 600 K they hold only for a perfect crystal, since a real one's defects can outnumber so few carriers. At 300 K so few carriers cross the gap that they aren't given.", "The highest power factor is sought among the dopings of 10¹⁷ to 10²¹ per cm³ that give the coefficient the carriers' own sign, and leave the Fermi level within 0.5 eV of the gap. At 300 and 600 K its coefficient is under 100 μV/K in size, so the carriers' own conduction of heat would leave a poor thermoelectric.", "The remaining notes are on the crystal's structure and ground state.", "At its size, the gap in r²SCAN+rVV10 is typically 20 to 40% too narrow, by our tests, and can be under half the real one."]}, "run_times": {"this_property": ["r²SCAN single point, 2 runs (14 atoms): 13 s (24 k-points) and 37 s (96 k-points) on 4 vCPUs (AMD EPYC).", "r²SCAN single point with band energies, 2 runs (14 atoms, 75 k-points): 11 s (bands at 29 k-points) and 30 s (bands at 89 k-points) on 16 vCPUs (AMD EPYC).", "r²SCAN+SOC single point with band energies, 8 runs (14 atoms, 48 k-points): from 29 s (bands at 9 k-points) to 1.7 min (bands at 66 k-points) on 16 vCPUs, summing to 10 min.", "Gaussian-process model of a hybrid's correction to the bands, 3 runs: 2 s each on 4 vCPUs, summing to 6 s.", "HSE06+SOC single point with band energies, 4 runs (14 atoms, 12 k-points, light settings): from 80 s (bands at 6 k-points) to 3.9 min (bands at 9 k-points) on 32 vCPUs, summing to 9.0 min.", "r²SCAN+SOC single point with band energies, 8 runs (14 atoms, 48 k-points): from 2.6 min to 5.1 min (both of those: bands at 85 k-points) on 16 vCPUs (Intel Xeon), summing to 29 min.", "BoltzTraP2, band interpolation and Boltzmann transport, 3 runs (14 atoms, 22 bands): from 23 s (986 irreducible k-points) to 31 s (510 irreducible k-points) on 4 vCPUs (AMD EPYC), summing to 78 s.", "BoltzTraP2, band interpolation and search for valleys (14 atoms, 22 bands, 307 irreducible k-points): 9 s on 4 vCPUs (AMD EPYC).", "Together these used 16 vCPU-hours."]}}